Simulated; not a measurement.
{"formula": "CsSrCl3", "space_group": "P4/mbm", "property": "electric field gradients and quadrupole couplings", "method": {"name": "r²SCAN+rVV10", "program": "dft", "known_error": "In our tests on 74 crystals, 83 quadrupole couplings of various elements lay typically 10% from the measured ones, and within 25% four times in five, though small ones can be far off."}, "notes": ["The gradients are for atoms at rest. Vzz is the tensor's principal value of largest size. A coupling is the size of eQVzz/h, for the isotope's tabulated quadrupole moment Q (Stone, IAEA, INDC(NDS)-0833, 2021). A site's number counts its element's sites in the structure's order.", "The remaining notes are on the crystal's structure and ground state.", "The gap of a halide in r²SCAN+rVV10 is typically 25 to 35% too narrow, by our tests."], "values": {"sites": {"Cs": {"Vzz_1e21_V_per_m2": 6.87, "asymmetry": 0.6, "isotope": "133Cs", "quadrupole_coupling_size_MHz": 0.57, "highest_NQR_line_MHz": 0.118}, "Sr": {"Vzz_1e21_V_per_m2": 1.02, "asymmetry": 0.0, "isotope": "87Sr", "quadrupole_coupling_size_MHz": 7.49, "highest_NQR_line_MHz": 1.25}, "Cl1": {"Vzz_1e21_V_per_m2": 1.8, "asymmetry": 0.0, "Vzz_axis": "along c (towards a neighbouring Sr)", "isotope": "35Cl", "quadrupole_coupling_size_MHz": 3.56, "highest_NQR_line_MHz": 1.78}, "Cl2": {"Vzz_1e21_V_per_m2": 2.0, "asymmetry": 0.42, "Vzz_axis": "at right angles to c", "isotope": "35Cl", "quadrupole_coupling_size_MHz": 3.96, "highest_NQR_line_MHz": 2.04}}}, "structure": {"cell": {"a": 7.775, "c": 5.727}, "sites": [["Cs", "2c", 0, 0.5, 0.5], ["Sr", "2a", 0, 0, 0], ["Cl", "2b", 0, 0, 0.5], ["Cl", "4g", 0.1861, 0.6861, 0]], "relaxed_in": "r²SCAN+rVV10", "starting_structure": "a calculated one from the Materials Cloud three-dimensional crystals database, as copied in the data set Massive Atomic Diversity"}, "ground_state": {"method": "r²SCAN+rVV10", "program": "dft", "energy_above_hull_meV_per_atom": 21, "magnetic_order": "none"}, "notes_on_the_results": {"notes": ["By Löwdin's projections, Cl1's p orbital along the axis of Vzz holds 1.81 electrons, and the two across it 1.85 each on average; Cl2's p orbital along the axis of Vzz holds 1.81 electrons, and the two across it 1.84 each on average. These counts move charge from anions to cations, so they compare only between sites with like neighbours, and to about 0.03 electron. In our tests an imbalance of under 0.2 electron followed the gradient poorly."]}, "run_times": {"this_property": ["r²SCAN+rVV10 single point with electric field gradients (10 atoms, 175 k-points): 11 s on 4 vCPUs (AMD EPYC).", "r²SCAN+rVV10 single point (10 atoms, 175 k-points): 16 s on 4 vCPUs (AMD EPYC).", "Together these used 1.8 vCPU-minutes."]}}